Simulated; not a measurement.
{"fragment": "H", "formula": "H", "covered_by": "Cl*, 6 in the cell, or 4.8 a nm²", "face": "tetragonal MoSi₂(112)", "about": "Part of a network of reactions for the thermal atomic layer deposition of MoSi2 on itself. The slab was cut from the crystal at rev-vdW-DF2's lattice (a = 3.215, c = 7.867 Å), and is 8.3 Å thick, with its lowest 57% of atoms held and Si outermost. In rev-vdW-DF2 it had the lowest surface energy of 19 endings of 9 low-index faces that aren't polar, each in its smallest cell, at chemical potentials midway between those of the film's equilibria with its two neighbouring solids. In rev-vdW-DF2's tests of this slab with Cl, CO and an adatom, a finer k-mesh than the energies' moved an energy of adsorption by up to 0.02 eV (1.8%), a wider cell (where the site was the same) by 0.03 eV (2.3%), and more held layers by 0.09 eV (7.4%), where the percentages are of those energies' mean size. Its outer atoms shift off their symmetric places, in patterns that lie within 0.02 eV a cell of one another. The film is taken to be this form of the crystal, though it may grow in another, or be amorphous.", "method": "Plane-wave PAW DFT in our DFT code. rev-vdW-DF2 made the structures and vibrations, from starts that learned potentials proposed, and r²SCAN+rVV10, optB88-vdW and RPBE are single points on those structures. optB88-vdW is close kin to rev-vdW-DF2, so their agreement shows little. RPBE has no dispersion, so it binds large fragments too weakly, to the slab and to each other. A star marks what is adsorbed. Energies are electronic, with no zero-point energy unless they say so. PET-MAD ran with D3 dispersion. The slab is Mo24Si60, with its lowest 48 atoms held, in a cell of 1.24 nm² by 25 Å, with a dipole correction. Its k-mesh is 2×2 shifted for structures and 3×3 for energies, which are extrapolated from a Gaussian smearing of 0.2 eV. Each energy had a search for lower electronic states. rev-vdW-DF2's also tested for a magnet, and the other methods have spin only where it found one. In a bond or a structure the slab's atoms are marked (s) and the layer's (l), and z is from the slab's highest atom under the layer alone. Atoms count as bonded within 1.22 times the sum of their covalent radii plus 0.1 Å, and hollows of different stacking aren't told apart. Wavenumbers are with the slab held still, so by the reduced mass the stretch of a bond to one of its atoms is too low, by up to about half where that atom is much the lighter. The layer is held still too, so the stretch of a heavy atom's bond to one of its light atoms can be several times too low. The layer's copies are spectators, and whatever the equation names is added to them. Every structure has that same count, which stay whole on the slab but are arranged anew, and its energy is taken against the layer alone, as its own search arranged it, which needn't be the lowest way. What is added can squeeze the spectators into the rest of a small cell, which can cost more than on a wide face at this coverage. Only a metal atom that is added, bare or in a complex, may bond to spectators, and not if one of its ligands is their like. Any other bond to one counts as another species, and so as another step. Whether such a layer would form, or last at a process's temperature, isn't tested here.", "the_layer_alone_in_rev-vdW-DF2": {"copies_by_their_bonds": {"Cl to 1 Si": 6}}, "known_errors": ["Against 9 binding energies of H, O and small molecules on Ru, Rh and Ir, derived from measurements, the mean absolute error was 0.33 eV (29% of the mean size) in rev-vdW-DF2, 0.49 (43%) in r²SCAN+rVV10, 0.33 (29%) in optB88-vdW and 0.29 (25%) in RPBE. In rev-vdW-DF2, all of them were too strong. RPBE's error is mostly that of NH₃ and two alkanes, which it binds too weakly or not at all. In rev-vdW-DF2, 7 differences between them of over 0.2 eV (0.61 on average) were 25% off, and 100% had the right sign. So rev-vdW-DF2 missed our pass mark (0.2 eV and 25%, with differences under 50% off and 85% right in sign). Trends between faces are barely tested. No measured case had a halogen, a precursor or a large ligand, or was on Mo or a compound.", "That check is of clean faces. Among spectators only two values were checked, water's binding among O on Ru and CO's barrier to burning among O on Rh (with 0.44 of a layer, against the measured 0.5), and the mean absolute error was 0.18 eV (20% of the mean size) in rev-vdW-DF2, 0.33 (37%) in r²SCAN+rVV10, 0.18 (21%) in optB88-vdW and 0.27 (30%) in RPBE. These are too few for a pass.", "A lower arrangement may exist. A fragment that is no step's reactant has seldom had such a start.", "Of 161 random states and tops on covered faces, a search twice as long from another seed found one lower by over 0.1 eV for 29 (18%), by 1.12 eV at most, and only a higher one for 25. It found one for 1 of the 2 that had none.", "In 14 random cases with no spin in the narrower cells, VASP's r²SCAN+rVV10 gave the saddles' heights over their two ends within 0.008 eV of this program's on average (1.0% of their mean size), and 0.04 eV at worst."], "search": "The learned potential PET-MAD relaxed 68 starts, and then 32 changes to the lowest. Some were set aside, as it bonded to a spectator (8 starts); a spectator rose out of contact with the slab (4 starts). Another learned potential relaxed the lowest again. DFT relaxed 5 of the proposed structures.", "reaction": "0.5 H2(g) → H*", "its_energy_eV": {"covered": {"rev-vdW-DF2": -0.23, "r²SCAN+rVV10": -0.32, "optB88-vdW": -0.19, "RPBE": -0.1, "range": "0.22 eV, 105% of their mean size (0.13 eV without RPBE)", "signs": "agree"}, "clean": {"rev-vdW-DF2": -0.52, "r²SCAN+rVV10": -0.62, "optB88-vdW": -0.54, "RPBE": -0.47}}, "rise_from_the_clean_face_eV": {"rev-vdW-DF2": 0.29, "r²SCAN+rVV10": 0.31, "optB88-vdW": 0.35, "RPBE": 0.38, "range": "0.09 eV, 27% of their mean size (0.06 eV without RPBE)", "signs": "agree"}, "in_rev-vdW-DF2": {"bonded": "H to 1 Mo and 1 Si", "bonded_on_the_clean_face": "H to 1 Si", "bonds_to_the_slab_Å": {"H1–Mo(s)": [1.76], "H1–Si(s)": [1.86]}, "bader_charge_e": -0.33, "work_function_eV": {"the_layer_alone": 5.84, "with_it": 5.8}, "wavenumbers_cm-1": "360 653 1742", "to_the_nearest_spectators_Å": ["H1–Cl(l) 2.59", "H1–Cl(l) 3.27", "H1–Cl(l) 5.09"], "structure_Å": "H1 0.00 0.00 0.45; Mo(s) 0.33 0.33 -1.24; Si(s) -1.21 -1.34 0.01; Cl(l) -1.36 -1.46 2.10; Cl(l) 2.06 1.95 2.09; Cl(l) -4.40 1.97 2.08"}, "run_times": ["a search for a fragment's layers with the learned potential PET-MAD (102 atoms): 1,778 s on 16 vCPUs (AMD EPYC).", "anneals by molecular dynamics, and relaxations with a learned potential, and not DFT (90 atoms): 94 s on one shared H100.", "relaxations with a learned potential, and not DFT, 2 runs (90 to 91 atoms): 1 s each on one shared H100.", "rev-vdW-DF2 relaxation of a slab in our DFT code, 9 runs (90 to 91 atoms): 42 to 237 s each on 16 vCPUs (AMD EPYC, Intel Xeon).", "rev-vdW-DF2 single point on a slab in our DFT code, with a search for lower electronic states, 3 runs (90 to 91 atoms): 78 to 512 s each on 16 vCPUs (AMD EPYC).", "a search for a fragment's poses with the learned potential PET-MAD (85 atoms): 53 s on 16 vCPUs (AMD EPYC).", "a search for a fragment's poses among spectators with the learned potential PET-MAD (91 atoms): 274 s on 16 vCPUs (AMD EPYC).", "r²SCAN+rVV10 single point on a slab in our DFT code, with a search for lower electronic states, 2 runs (90 to 91 atoms): 88 to 197 s each on 16 vCPUs (AMD EPYC, Intel Xeon).", "optB88-vdW single point on a slab in our DFT code, with a search for lower electronic states, 2 runs (90 to 91 atoms): 33 to 69 s each on 16 vCPUs (AMD EPYC, Intel Xeon).", "RPBE single point on a slab in our DFT code, with a search for lower electronic states, 2 runs (90 to 91 atoms): 20 to 34 s each on 16 vCPUs (AMD EPYC).", "rev-vdW-DF2 force constants of an adsorbate by finite differences in our DFT code (91 atoms): 68 s on 16 vCPUs (AMD EPYC)."]}